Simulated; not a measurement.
{"formula": "YSc3Se6", "space_group": "P2_1/m", "property": "point defect", "of": {"defect": "interstitial Sc"}, "method": {"name": "HSE06 supercell at one k-point, with the atoms held where r²SCAN left them after a search in PBEsol, and corrected for its size", "program": "VASP 6.6.1, with our DFT code for the band gap and the permittivities, and pydefect 0.10.1 for the correction"}, "notes": ["Charges from +3 to +1 were calculated, in a supercell of 60 atoms whose images lie 11.4 Å apart. There, at one mean-value k-point, away from Γ, VASP relaxed six defect structures with PBEsol, and then, with r²SCAN, the best at each charge that the defect held. A relaxation stops, often at its first step in the second functional, once it is predicted to gain under 4 meV more in the first or 8 meV in the second, and that gain is counted. One that runs out of steps may have up to 50 meV left. The size correction (after Kumagai and Oba) uses a static permittivity of 18 to 22 by axis.", "Where Sc has a partly filled d or f shell, its levels are less sure, since its structures and spins come from semilocal functionals, and a hybrid too can misplace such a shell.", "Each charge's spin was chosen at a k-point that splits degenerate levels, and in PBEsol unless another came close there, so a higher one may be the true one. Only its likeliest places were calculated, so a lower one may have been missed. Only the nearest neighbours are listed, so longer bonds may be left out."], "caution": "Some of these results are doubtful; see the notes after them.", "structure": {"cell": {"a": 11.561, "b": 3.909, "c": 11.381, "beta": 112.37}, "sites": [["Y", "2e", 0.0491, 0.25, 0.2056], ["Sc", "2e", 0.1662, 0.25, 0.5957], ["Sc", "2e", 0.437, 0.25, 0.338], ["Sc", "2e", 0.7058, 0.25, 0.9802], ["Se", "2e", 0.1064, 0.25, 0.9684], ["Se", "2e", 0.3923, 0.25, 0.5616], ["Se", "2e", 0.4534, 0.25, 0.113], ["Se", "2e", 0.7418, 0.25, 0.757], ["Se", "2e", 0.7911, 0.25, 0.2385], ["Se", "2e", 0.9264, 0.25, 0.5878]], "relaxed_in": "r²SCAN", "starting_structure": "a calculated one from the Alexandria database"}, "values": {"host_band_gap_eV": 1.17, "stable_charges": null, "transition_levels": [{"charges": "+3/+2", "above_valence_band_eV": null, "below_conduction_band_eV": null}, {"charges": "+2/+1", "above_valence_band_eV": null, "below_conduction_band_eV": null}, {"charges": "+1/0", "above_valence_band_eV": null, "below_conduction_band_eV": null}]}, "ground_state": {"method": "r²SCAN", "program": "our DFT code", "energy_above_hull_meV_per_atom": 38, "magnetic_order": "none"}, "notes_on_the_results": {"notes": ["VASP then ran HSE06 on three of the defect's structures and on the perfect cell, with the atoms held. Those are the states that were stable in r²SCAN or might become so, with any other spin that lay lowest in PBEsol but that neither of the two could hold, and the hybrid hasn't tested any other charge. The valence-band top is the perfect cell's highest level, moved by r²SCAN's step from its k-point to the true top, and the gap of 1.2 eV is HSE06's by our DFT code.", "A carrier is widely spread in the hybrid. In so small a cell its exchange with itself and the size correction then make its level too deep, so that isn't settled.", "As the Fermi level rises through the gap, the defect's charge seems to go from +3 to +2, then +1, then 0. (+3/+2) isn't settled, and came out 0.84 eV above the valence-band top and 0.33 eV below the conduction-band bottom. (+2/+1) isn't settled: at a charge of +1, a further electron may well be held like the one before it, but this method can't show by how much. (+1/0) isn't settled: at a charge of +1, a further electron may well be held like the one before it, but this method can't show by how much. It isn't known whether the defect can turn negative.", "Counting from the valence-band top, the study from r²SCAN's energies, in the same gap, has (+3/+2) at 0.85 eV; (+2/+1) not settled; (+1/0) not settled. Not all of that study's levels are settled.", "At a charge of +3, it has 6 Se at 2.57 to 2.88 Å. At a charge of +2, with one unpaired electron and 38% of the atoms' spin on three Sc and one Y, it has 6 Se at 2.58 to 2.87 Å.", "In HSE06 some of the charge is in a band at a charge of +1, so that state is left out.", "At a charge of +2 a carrier has a wide orbital, which in so small a cell gains up to 0.09 eV too much by exchange with itself, so it may be bound that much less.", "These further numbers aren't settled. A state at a charge of +1 isn't counted, since some of the charge is in a band. If it is counted, then by HSE06's own states, at +3, +2 and +1, (+2/+1) lies 0.13 eV below the conduction-band bottom. The energy of so spread an electron depends on the cell. At its one k-point, the perfect crystal's lowest empty level lies 0.28 eV above the conduction-band bottom, and the electron gains up to 0.09 eV by exchange with itself.", "The remaining notes are on the crystal's structure and ground state.", "At its size, the gap in r²SCAN is typically 20 to 40% too narrow, by our tests, and can be under half the real one."], "on_the_method": {"known_error": "This sort of defect wasn't checked systematically, but donors' levels deeper than 0.1 eV were 0.3 eV from measured ones on average, and anion vacancies' 0.5 eV."}}, "run_times": {"this_property": ["Our DFT code, r²SCAN single point (20 atoms, 24 k-points): 44 s on 4 vCPUs (Intel Xeon).", "Our DFT code, HSE06 single point (20 atoms, 48 k-points): 3.9 min on 32 vCPUs (Intel Xeon).", "Our DFT code, r²SCAN single point with band energies (20 atoms, 48 k-points, bands at 4 k-points): 11 s on 16 vCPUs (AMD EPYC).", "Our DFT code, r²SCAN DFPT Γ-point phonons, permittivity and Born charges with their ground state (20 atoms, 90 k-points, further k-points of its own for the field's response): 5.5 min on 16 vCPUs (AMD EPYC).", "pydefect, finite-size charge corrections, 11 runs: 2 to 4 s each on 4 vCPUs, summing to 25 s.", "Its runs, timed or not, include those on the perfect crystal, and the semilocal search for the defect's structures."]}}